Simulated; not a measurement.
{"formula": "Ba(SH)I", "space_group": "P6_3mc", "property": "band gap", "method": {"name": "HSE06, without phonons or spin–orbit coupling, but for the values that name the coupling", "program": "dft", "known_error": "In our tests on crystals other than halides to which it gave 4 to 6 eV, HSE06 missed 14 measured band gaps by 0.4 eV on average, nearly always too narrow, and 28 edges of absorption by as much, either way."}, "notes": ["HSE06's band edges were sought on its k-mesh, at points where the ground state's bands lie at or near their edges, and where its own levels pointed to a narrower gap. So a place that symmetry doesn't fix is usually taken from those bands, and is only rough.", "The change that spin–orbit coupling makes to the gap is from HSE06 made self-consistent with it.", "Coordinates of k are in the reciprocal axes of the conventional cell."], "caution": "The crystal's structure or ground state is in some doubt; see the notes after the results.", "structure": {"cell": {"a": 5.218, "c": 11.237}, "sites": [["Ba", "2b", "1/3", "2/3", 0], ["H", "2a", 0, 0, 0.1902], ["S", "2a", 0, 0, 0.0707], ["I", "2b", "1/3", "2/3", 0.3202]], "relaxed_in": "r²SCAN+rVV10", "starting_structure": "a calculated one, made by putting other elements into a structure from the Materials Project or the Crystallography Open Database and relaxing it with the learned potential PET-OMat"}, "values": {"band_gap_eV": 4.83, "gap_type": "indirect", "valence_top_at": "near k = (0.08, 0.08, 0)", "conduction_bottom_at": "M", "least_direct_gap_eV": 4.92, "least_direct_gap_at": "M", "band_gap_with_spin_orbit_eV": 4.61, "least_direct_gap_with_spin_orbit_eV": 4.8}, "ground_state": {"method": "r²SCAN+rVV10", "program": "dft", "energy_above_hull_meV_per_atom": 76, "band_gap_eV": 4.1, "band_gap_with_spin_orbit_eV": 3.93, "magnetic_order": "none"}, "notes_on_the_results": {"notes": ["The remaining notes are on the crystal's structure and ground state.", "The crystal lies 76 meV per atom above another structure of this formula, one from our own calculations in space group Cmc2_1."]}, "run_times": {"this_property": ["HSE06 single point with band energies, 2 runs (8 atoms, 32 k-points): 10 s (bands at 3 k-points) and 11 s (bands at 1 k-point) on 16 vCPUs (AMD EPYC).", "HSE06+SOC single point with band energies (8 atoms, 32 k-points, bands at 1 k-point): 44 s on 16 vCPUs (AMD EPYC).", "Together these used 17 vCPU-minutes."]}}